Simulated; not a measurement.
{"formula": "Sc2RhAu6", "space_group": "C2/m", "property": "relaxed structure and formation energy", "method": {"name": "r²SCAN", "program": "our DFT code", "known_error": "On alloys and other crystals with few anions or none in our tests, it missed measured formation enthalpies by 0.05 eV per atom and volumes by 1.5% on average. Its competing phases and elements may have used any of our builds. Put on one zero, their energies agreed within 0.13 meV per atom in nine of ten, but about one magnetic run in fifty ended in another state."}, "notes": ["A learned potential took the relaxation's first steps, and DFT finished it. No distortion of lower symmetry was looked for, except any that an order of spins or orbitals brings, so the crystal may be unstable against one.", "The values with spin–orbit coupling rest on a further run, with no atom moved. All the others leave it out. In our tests on six compounds, our DFT code and VASP differed by 0.01 eV per atom on average in the coupling's effect on the formation energy.", "The hull is built from a list of measured and predicted phases of these elements, in the same method. Most of those were relaxed by a learned potential and then loosely by DFT, which in a few left the potential's cell as it was.", "In our tests the cohesive energies of 22 transition metals missed by 0.4 eV per atom on average, and a compound carries its elements' errors in proportion.", "The states at the Fermi level are averaged over about 0.1 eV.", "A label such as Au1 counts that element's sites, in the structure's order.", "The formation energy is relative to hcp Sc (ferromagnetic in r²SCAN, unlike the real metal; the moments lower that metal by about 40 meV per Sc atom), fcc Rh and fcc Au.", "Our list of phases has no other structure of this formula, so none was compared."], "structure": {"cell": {"a": 12.934, "b": 3.881, "c": 6.68, "beta": 110.86}, "sites": [["Sc", "4i", 0.4439, 0, 0.6958], ["Rh", "2a", 0, 0, 0], ["Au", "4i", 0.1031, 0, 0.664], ["Au", "4i", 0.2235, 0, 0.3365], ["Au", "4i", 0.3349, 0, 0.9961]], "relaxed_in": "r²SCAN", "before_relaxation": {"source": "a calculated one from the Alexandria database", "space_group": "C2/m", "cell": {"a": 13.018, "b": 3.908, "c": 6.749, "beta": 110.55}, "sites": [["Sc", "4i", 0.4443, 0, 0.6962], ["Rh", "2a", 0, 0, 0], ["Au", "4i", 0.1032, 0, 0.6627], ["Au", "4i", 0.2235, 0, 0.336], ["Au", "4i", 0.3348, 0, 0.9971]]}}, "values": {"formation_energy_eV_per_atom": -0.601, "energy_above_hull_meV_per_atom": 45, "cohesive_energy_eV_per_atom": 4.38, "band_gap_eV": 0.0, "states_at_fermi_level_per_eV_per_atom": 0.32, "unenhanced_sommerfeld_coefficient_mJ_per_K2_per_mol_of_atoms": 0.75, "density_g_per_cm3": 14.57, "volume_Å3_per_atom": 17.41, "magnetic_order": "none", "formation_energy_with_spin_orbit_eV_per_atom": -0.616, "band_gap_with_spin_orbit_eV": 0.0, "states_at_fermi_level_with_spin_orbit_per_eV_per_atom": 0.31, "dimensions_of_bonding": 3, "is_polar": false, "nearest_neighbours_Å": {"Sc–Rh": 2.71, "Au–Au": 2.78, "Sc–Au": 2.83}, "neighbours": {"Sc": "2 Rh at 2.71 Å, 9 Au at 2.83 to 3.00 Å and 1 Sc at 3.41 Å", "Rh": "4 Sc at 2.71 Å and 8 Au (4 at 2.88, 2 at 2.96 and 2 at 2.99 Å) [cuboctahedron]", "Au1": "7 Au at 2.78 to 3.10 Å, 4 Sc (2 at 2.89 and 2 at 2.98 Å) and 1 Rh at 2.99 Å [cuboctahedron]", "Au2": "8 Au at 2.82 to 3.10 Å, 3 Sc (2 at 2.86 and 1 at 3.00 Å) and 1 Rh at 2.96 Å [cuboctahedron]", "Au3": "2 Sc at 2.83 and 2.87 Å, 8 Au at 2.84 to 3.10 Å and 2 Rh at 2.88 Å [cuboctahedron]"}, "shortest_distances_of_other_pairs_Å": {"Rh–Rh": 3.88}, "lowest_mixture_of_other_formulas": [{"formula": "ScAu4", "space_group": "I4/m", "share_of_atoms": 0.556, "formation_energy_eV_per_atom": -0.582, "structure_is_from": "the Materials Project"}, {"formula": "ScRhAu2", "space_group": "P4/mmm", "share_of_atoms": 0.444, "formation_energy_eV_per_atom": -0.724, "structure_is_from": "OQMD"}], "energy_above_that_mixture_meV_per_atom": 45}, "notes_on_the_results": {"notes": ["No lower state came from starting with parallel or opposed spins."]}, "run_times": {"relaxation_and_ground_state": ["The learned potential PET-MAD, first guess at the structure, which DFT may not use (9 atoms): 9 s on 4 vCPUs (AMD EPYC).", "Our DFT code, r²SCAN single point, 5 runs (9 atoms): from 13 s (72 k-points, spin-polarised) to 21 s (225 k-points, light settings) on 4 vCPUs (AMD EPYC), summing to 80 s.", "Our DFT code, r²SCAN single point, 8 runs: from 7 s (9 atoms, 225 k-points, spin-polarised, light settings) to 28 s (18 atoms, 144 k-points, spin-polarised, light settings) on 16 vCPUs (AMD EPYC), summing to 2.2 min.", "Our DFT code, r²SCAN relaxation, 2 runs (9 atoms): 13 s (270 k-points, 5 steps) and 28 s (648 k-points, 4 steps) on 16 vCPUs (AMD EPYC).", "Our DFT code, r²SCAN single point with band energies (9 atoms, 300 k-points, bands at 424 k-points): 17 s on 16 vCPUs (AMD EPYC).", "Our DFT code, r²SCAN single point with density of states (9 atoms, 135 k-points, 1,080-point k-mesh for the density of states): 13 s on 16 vCPUs (AMD EPYC).", "Our DFT code, r²SCAN+SOC single point with density of states (9 atoms, 135 k-points, 1,080-point k-mesh for the density of states): 33 s on 16 vCPUs (AMD EPYC).", "Together these used 69 vCPU-minutes."]}}